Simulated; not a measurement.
{"formula": "ScVMn4", "space_group": "R3m", "property": "magnetocrystalline anisotropy and orbital moments", "method": {"name": "r²SCAN with spin–orbit coupling, in the projected form, by second variation, summed by tetrahedra, without the spins' canting", "program": "dft", "known_error": "On 20 ferromagnetic metals in our tests, given their measured structures and orders, it had the measured easy direction for 16 and the anisotropy constant within a factor of two for 10, but another order can reverse its sign. r²SCAN has no unique form for spins that can tilt. On 60 random magnets with small cells, in the DFT code but with smearing, older PAW data and coarser k-meshes, the spin–orbit part in its multicollinear form, which we trust less, differed from the projected form's by a median of 21%, and had the other sign for 6."}, "notes": ["The remaining notes are on the crystal's structure and ground state.", "r²SCAN can give a metal moments that are too large, or that the real one lacks, and can choose the wrong order.", "r²SCAN's large moments on Mn made several metals' volumes over 5% too large in our tests."], "caution": "The crystal's structure or ground state is in some doubt; see the notes after the results.", "structure": {"cell": {"a": 5.2, "c": 11.874}, "sites": [["Sc", "3a", 0, 0, 0], ["V", "3a", 0, 0, 0.2499], ["Mn", "3a", 0, 0, 0.6288], ["Mn", "9b", 0.1674, 0.8326, 0.4625]], "relaxed_in": "r²SCAN", "starting_structure": "a calculated one from the Alexandria database"}, "values": {"anisotropy_constant_MJ_per_m3": -1.53, "anisotropy_energy_meV_per_magnetic_atom": -0.18, "easy_plane_at_right_angles_to": "c", "direction_is_clear_of_the_k_point_error": true, "field_that_turns_it_out_of_the_plane_T": 7.8, "spin_magnetisation_T": 0.49, "orbital_moments_μB": {"spins along c": {"Sc": -0.002, "V": -0.026, "Mn2": 0.008, "Mn1": 0.018}, "spins along a": {"Sc": -0.003, "V": -0.028, "Mn2": 0.007, "Mn1": 0.014}}}, "ground_state": {"method": "r²SCAN", "program": "dft", "energy_above_hull_meV_per_atom": 119, "magnetic_order": "ferrimagnetic"}, "notes_on_the_results": {"notes": ["In the calculated order, spins are opposed in all of the Mn1–Mn2 pairs at 2.48 Å and in none of the Mn2–Mn2 pairs at 2.59 Å. An element's sites are numbered as they come in the structure. The real crystal's pattern can be another.", "Spin–orbit coupling is added to the collinear state by second variation. In r²SCAN the spin moments within atomic spheres are Sc −0.22, V −2.50, Mn2 3.30, Mn1 −2.91 μB. The magnetic atoms are taken to be those of V, Mn2 and Mn1.", "The spins lie in the plane at right angles to c. Along c they cost 0.177 meV per magnetic atom more, so K = −1.53 MJ/m³, to within about 0.01 from the k-points and how they are summed.", "In meV per magnetic atom, the energy along a less that along c is made of −0.059 from spin–orbit coupling in second variation with smearing, +0.001 from removing the smearing and −0.120 from the dipolar fields between the atoms (without a sample's shape). Half the change in each element's spin–orbit energy is Sc −0.002, V −0.008, Mn −0.048. That splits what two elements cause together equally between them, and would add up to the first part if second order were exact.", "Orbital moments are means over a site's atoms, projected on orthogonalised (Löwdin) atomic orbitals, in second variation, and positive where parallel to the atom's spin.", "As a magnet it has no easy axis, and so no magnetic hardness.", "The dipolar part is summed over the spin density of the run without spin–orbit coupling. It leaves out each atom's field on itself, taking an atom to be all the points that lie nearest to it. With touching spheres as the atoms, it would be −0.122 meV per magnetic atom, in place of −0.120.", "In its projected form, r²SCAN sees the spin density only along the direction that is being tested, so a tilt of the spins away from that direction has no exchange field. Symmetry lets the spins cant when they lie along some of these directions. The projected form leaves out the energy of that canting, which can exceed the whole anisotropy, and reverse its sign.", "The finest k-mesh has 4,096 points. The directions' energies are summed on it by tetrahedra, which have no smearing but converge more slowly with the k-mesh. The density, the spin and orbital moments and the elements' shares have a Gaussian smearing of 0.1 eV. The PAW data and the cutoff, of 528 eV, are the defaults of the DFT code.", "The anisotropy is for 0 K, and includes the dipolar energy. We haven't tested the orbital moments against measurements. The anisotropy belongs to the distorted crystal, and can be quite different in space group F-43m, with which the relaxation began.", "The remaining notes are on the crystal's structure and ground state.", "The crystal's relaxation began in space group F-43m with 6 atoms in the primitive cell, and didn't keep that symmetry.", "Against the structure on which the magnetic orders were first compared, the lowest one's relaxation strains the crystal by up to 4.8%."]}, "run_times": {"this_property": ["r²SCAN single point (6 atoms, 8×8×8 k-mesh, spin-polarised): 44 s on 4 vCPUs (Intel Xeon).", "NumPy and SciPy, dipolar sum over the spin density: 6 s on 4 vCPUs (Intel Xeon).", "r²SCAN single point with force-theorem magnetic anisotropy, continued from the converged state (6 atoms, 8×8×8 k-mesh, 16×16×16 k-mesh for the non-self-consistent bands, spin-polarised): 6.6 min on 4 vCPUs (Intel Xeon).", "Together these used 30 vCPU-minutes."]}}